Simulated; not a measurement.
{"material": "Fm-3m DyH₂(111) on P-3m1 Sb₂Te(0001)", "family": "joints between two conductors", "design": {"substrate": "Sb2Te", "film": "DyH2", "fit": 1}, "method": "One abrupt interface between two stoichiometric slabs in vacuum, at 0 K, with the film strained to the substrate. Indices are on the axes of each space group's standard setting. Each crystal was relaxed beforehand in r²SCAN+rVV10 in VASP. The learned potential PET-MAD ranked its faces and endings, and with D3 chose the arrangement, and but for magnetic metals and some other magnets set the film's thinning and inner displacements and each slab's far face, which DFT holds as they are. r²SCAN+rVV10 in our DFT code (PAW, 480 eV, dipole correction) relaxed up to 6 Å on each side of the interface, and the same atoms of each slab alone, for up to three pairs of endings. The values are those of the pair with the highest work of separation less the cost of its two cuts, which is the potential's less what the bare slabs gain in DFT.", "check_against_measurements": {"summary": "The works were compared with published values for 30 pairs. The 6 pairs of solid elements, whose values rest on estimated surface energies, were 0.27 J/m² off (root mean square), but the 24 of a metal on a carbide, nitride or boride, mostly measured as liquid drops and then raised by 28% (the median by which the solid metals' calculated surface energies exceed their liquids' measured surface tensions), were 1.3 J/m² too high on average, and their differences hardly beat predicting none (1.15 against 1.26 J/m²). The work functions of 41 faces, nearly all of elements, were 0.31 eV off, and 0.11 eV too low on average. Works between other compounds, and the distance, are unchecked. About a fifth of the library was added after this comparison: most of its magnets, ordered alloys and semimetals, every crystal of over 24 atoms, and those with Pr, Nd or a noble gas.", "properties": {"work of separation": {"bar": "missed, with an error in a change of 1.18 J/m², against a bar of 0.45 and 1.44 for predicting no change", "least_change_taken_as_resolved": "1.45 J/m²"}, "contact potential": {"bar": "missed, with an error in a change of 0.41 eV, against a bar of 0.30 and 0.82 for predicting no change", "least_change_taken_as_resolved": "0.45 eV"}}}, "known_limit": "Where our DFT code holds a lanthanide's 4f shell in the core, it uses pslibrary's PAW files with an added f projector. That projector was set by agreement with VASP, so a repeat in VASP isn't wholly independent.", "warnings": ["The 4f electrons of Dy are held in the core, as for a trivalent atom, by pslibrary's PAW files with an added f projector that was set by agreement with VASP.", "Nothing tests how far the two crystals would react in time, or whether this interface could be grown. Other faces, endings or oxygen contents can give very different values."], "caution": "Some of these results are doubtful; see the notes after them.", "substrate": {"formula": "Sb2Te", "space_group": "P-3m1", "lattice_lengths_A": [4.316, 4.316, 17.768], "face": "(0001)", "cells_in_the_ending": 1, "outer_planes_before_relaxing": "Te, Sb at 1.7 Å", "on_the_relaxed_bare_face": "each element's outermost atom lies at a depth of 0.0 Å for Te and 1.7 Å for Sb", "bare_work_function_eV": 4.4}, "film": {"formula": "DyH2", "space_group": "Fm-3m", "lattice_lengths_A": [5.168, 5.168, 5.168], "face": "(111)", "cells_in_the_ending": 1, "outer_planes_before_relaxing": "H, Dy at 0.7 Å, H at 1.5 Å, H at 3.0 Å", "on_the_relaxed_bare_face": "each element's outermost atom lies at a depth of 0.0 Å for H and 0.9 Å for Dy", "note": "The lattice lengths are the unstrained crystal's, and the bare levels the strained film's.", "bare_work_function_eV": 2.89}, "fit": "4 cells of DyH₂(111) on 3 of Sb₂Te(0001), with [1-10] along [1-100], in 48.4 Å² and 75 atoms; the film is strained by +2.3% and +2.3% in the plane and −0.6% along its normal", "values": {"work_of_separation_J_per_m2": 0.96, "shortest_distance_across_A": 3.06, "contact_potential_eV": -1.51}, "standard_errors": {"contact_potential_eV": 0.06}, "definitions": {"work_of_separation_J_per_m2": "The energy to part the interface into two relaxed slabs, with the film still strained.", "shortest_distance_across_A": "The shortest distance between an atom of the substrate and one of the film.", "contact_potential_eV": "The film's work function less the substrate's, on the bare faces that join.", "standard_errors": "Rough allowances for tied endings, a field in a slab, charge in r²SCAN's bands or a semimetal's gap on the k-mesh. They aren't statistical, and leave out the method's own error."}, "search": ["the learned potential PET-MAD, with D3's dispersion, relaxed 32 placings of 2 pairs of endings, and has a work of separation of 1.33 J/m² for this one", "Sb₂Te ends, before relaxing and in one cell of its face, in Te, Sb at 1.7 Å", "DyH₂ ends, before relaxing and in one cell of its face, in H, Dy at 0.7 Å, H at 1.5 Å, H at 3.0 Å", "the potential has no spin, and was given Y in place of Dy"], "other_endings": ["in the same DFT with Sb₂Te ending in Sb, Sb at 1.5 Å, which ranks 0.14 J/m² behind: contact potential −1.46 eV and work of separation 0.83 J/m², with a bare work function of 4.35 eV for Sb₂Te and Dy–Sb nearest across (its joined cell's furthest atom, of H, moved 1.42 Å; less sure, for a rearranged joined cell)"], "bonding": "shortest distance across 3.06 Å (Dy–Te, the film's atom first); contacts within 1.17 times their covalent radii and 0.7 Å of both atoms' shortest: Dy–Te 14.5 per nm² at 3.06–3.45 Å", "structure": {"cell_A": [[0.0, 7.475, 0.0], [-6.474, -3.738, 0.0], [0.0, 0.0, 40.96]], "symbols": "Sb Sb Sb Sb Te Sb Te Sb Te Sb Sb Sb Sb Te Sb Te Sb Te Sb Sb Sb Sb Te Sb Te Sb Te H Dy H H Dy H H Dy H H Dy H H Dy H H Dy H H Dy H H Dy H H Dy H H Dy H H Dy H H Dy H H Dy H H Dy H H Dy H H Dy H", "substrate_atoms": 27, "positions_from_the_learned_potential_A": [[-4.31, 0.0, 6.62], [-4.31, 2.5, 8.13], [-2.16, 1.24, 10.43], [-4.32, 0.0, 11.95], [-4.32, 2.49, 14.5], [-2.16, 1.25, 16.19], [-4.37, 0.07, 18.23], [-4.3, 2.52, 20.04], [-2.16, 1.24, 21.92], [-6.47, -3.73, 6.62], [-6.47, -1.24, 8.13], [-4.32, 4.98, 10.43], [0.0, 0.0, 11.95], [0.0, 2.49, 14.5], [-4.32, -2.49, 16.19], [-0.04, 7.4, 18.23], [-6.46, -1.28, 20.03], [-4.31, 4.99, 22.23], [-2.15, 3.74, 6.62], [-2.15, -1.24, 8.13], [-0.0, 4.98, 10.43], [-2.16, 3.74, 11.95], [-2.16, 6.23, 14.5], [-6.47, 1.25, 16.19], [-2.08, 3.74, 18.24], [-2.2, -1.25, 20.03], [-0.01, 4.98, 21.58], [-2.14, 5.01, 34.34], [-3.22, 3.13, 33.44], [-1.07, 3.13, 32.8], [-3.22, 3.13, 31.25], [-1.07, 3.13, 30.5], [-2.15, 5.0, 29.78], [-1.07, 3.12, 28.24], [-2.14, 4.99, 27.55], [-3.22, 3.12, 26.74], [-2.09, 5.0, 25.29], [-3.22, 3.12, 24.49], [-1.06, 3.14, 24.1], [-2.14, 1.27, 34.34], [-3.22, -0.61, 33.44], [-1.07, -0.6, 32.8], [-3.22, -0.61, 31.25], [-1.07, -0.61, 30.5], [-2.15, 1.26, 29.78], [-1.07, -0.61, 28.24], [-2.15, 1.26, 27.53], [-3.22, -0.6, 26.74], [-2.15, 1.26, 25.27], [-3.22, -0.61, 24.49], [-1.06, 6.85, 24.1], [-5.37, 3.14, 34.34], [-6.46, 1.26, 33.44], [-4.3, 1.27, 32.8], [-6.46, 1.26, 31.25], [-4.3, 1.26, 30.5], [-5.38, 3.13, 29.78], [-4.3, 1.26, 28.24], [-5.38, 3.12, 27.55], [-6.46, 1.26, 26.84], [-5.41, 3.08, 25.29], [-6.46, 1.26, 24.6], [-4.32, 1.26, 24.11], [-5.37, -0.6, 34.34], [-6.46, -2.47, 33.44], [-4.3, -2.47, 32.8], [-6.46, -2.47, 31.25], [-4.3, -2.48, 30.5], [-5.38, -0.61, 29.78], [-4.31, -2.48, 28.22], [-5.39, -0.61, 27.55], [-0.0, 1.26, 26.74], [-5.41, -0.56, 25.29], [-6.47, -2.48, 24.49], [-4.31, -2.48, 25.25]], "relaxed_positions_A": [[-4.31, 0.0, 6.62], [-4.31, 2.5, 8.13], [-2.16, 1.24, 10.43], [-4.32, 0.0, 11.95], [-4.32, 2.49, 14.5], [-2.16, 1.25, 16.19], [-4.34, 0.03, 18.18], [-4.31, 2.51, 20.03], [-2.15, 1.25, 21.86], [-6.47, -3.73, 6.62], [-6.47, -1.24, 8.13], [-4.32, 4.98, 10.43], [0.0, 0.0, 11.95], [0.0, 2.49, 14.5], [-4.32, -2.49, 16.19], [-0.02, 7.43, 18.18], [-6.47, -1.26, 20.02], [-4.31, 4.98, 22.39], [-2.15, 3.74, 6.62], [-2.15, -1.24, 8.13], [-0.0, 4.98, 10.43], [-2.16, 3.74, 11.95], [-2.16, 6.23, 14.5], [-6.47, 1.25, 16.19], [-2.12, 3.75, 18.17], [-2.17, -1.24, 20.04], [0.0, 4.98, 21.58], [-2.14, 5.0, 34.31], [-3.22, 3.13, 33.4], [-1.07, 3.13, 32.76], [-3.23, 3.13, 31.21], [-1.07, 3.12, 30.46], [-2.15, 4.99, 29.74], [-1.07, 3.12, 28.23], [-2.13, 4.99, 27.53], [-3.22, 3.11, 26.78], [-2.11, 4.99, 25.26], [-3.23, 3.1, 24.57], [-1.07, 3.14, 24.08], [-2.14, 1.27, 34.31], [-3.22, -0.61, 33.4], [-1.07, -0.61, 32.76], [-3.23, -0.61, 31.21], [-1.07, -0.62, 30.46], [-2.15, 1.26, 29.74], [-1.08, -0.61, 28.23], [-2.15, 1.26, 27.51], [-3.22, -0.59, 26.77], [-2.15, 1.25, 25.28], [-3.21, -0.6, 24.56], [-1.06, 6.85, 24.09], [-5.38, 3.13, 34.31], [-6.46, 1.26, 33.4], [-4.31, 1.26, 32.76], [-6.46, 1.26, 31.21], [-4.31, 1.25, 30.46], [-5.39, 3.12, 29.74], [-4.3, 1.25, 28.23], [-5.4, 3.1, 27.53], [-6.47, 1.25, 26.83], [-5.41, 3.09, 25.27], [-6.47, 1.25, 24.64], [-4.33, 1.25, 24.09], [-5.38, -0.6, 34.31], [-6.46, -2.48, 33.4], [-4.31, -2.48, 32.76], [-6.46, -2.48, 31.21], [-4.31, -2.48, 30.46], [-5.39, -0.61, 29.74], [-4.31, -2.48, 28.24], [-5.4, -0.6, 27.53], [-0.01, 1.25, 26.78], [-5.4, -0.58, 25.26], [-6.49, -2.47, 24.57], [-4.31, -2.48, 25.5]], "largest_force_eV_per_A": 0.049}, "notes_on_the_results": {"warnings": ["Sb₂Te has few states at its Fermi level, which its faces, strain or doping can therefore move, and it's calculated without spin–orbit coupling. On this k-mesh its slab shows a gap of 0.12 eV, within which that level is unsure, and the standard errors allow half of it.", "The joined cell has rearranged, moving an atom of H in DyH₂ by 1.7 Å, and another search could end elsewhere."]}, "run_times": ["structure search with the learned potential PET-MAD and D3 (75 atoms): 82 s on 16 vCPUs (AMD EPYC).", "r²SCAN+rVV10 relaxation of a slab in our DFT code, 5 runs (27 to 75 atoms): 43 to 323 s each on 16 vCPUs (AMD EPYC, Intel Xeon).", "r²SCAN+rVV10 single point of a slab in our DFT code, 5 runs (27 to 75 atoms): 68 to 730 s each on 16 vCPUs (AMD EPYC, Intel Xeon)."]}